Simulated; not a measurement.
{"formula": "CaCo3V4O12", "space_group": "P1", "property": "magnetic ground state among collinear orders", "method": {"name": "r²SCAN+U (U = 2.3 eV on Co and 1 eV on V)", "program": "dft", "known_error": "On oxides and halides with a U in our tests, it told rightly whether a magnet has a net moment or is an antiferromagnet in 158 of 184, missed measured ordered moments by 0.3 μB on average, and gave an order to 10 of 11 that really have none. Its competing phases and elements may have used one too. Put on one zero, their energies agreed within 0.13 meV per atom in nine of ten, but about one magnetic run in fifty ended in another state."}, "notes": ["The moments are spins alone, and a site's is that within a sphere whose radius is about 0.4 of its atom's shortest bond.", "A label such as Co1 counts that element's sites, in the structure's order.", "In our tests on oxides, the gap in r²SCAN with a U missed measured ones by 0.5 eV on average, and was about as often too wide as too narrow.", "With a U, an order of the d orbitals can distort a crystal far more than it really does."], "caution": "Some of these results are doubtful; see the notes after them.", "values": {"magnetic_order": "antiferromagnetic", "kind_of_order_is_decided_in_this_method": false, "net_moment_μB_per_formula_unit": 0.0, "site_moments_μB": {"Co1": [2.55, -2.55], "Co2": [2.54, -2.54], "Co3": [2.5, -2.5], "V3": [0.77, -0.77], "V4": [0.75, -0.75], "V1": [0.81, -0.81], "V2": [0.78, -0.78], "O2": [0.05, -0.05], "O3": [0.07, -0.07], "O1": [0.05, -0.05]}, "list_of_orders": [{"order": "spins opposed in 1/3 of the Co–V pairs at 3.19 Å and none of the V–V pairs at 3.68 Å", "energy_meV_per_magnetic_atom": -4.4}, {"order": "spins opposed in 2/3 of the Co–V pairs at 3.19 Å and none of the V–V pairs at 3.68 Å", "energy_meV_per_magnetic_atom": -4.3}, {"order": "spins opposed in all of the Co–V pairs at 3.19 Å and none of the V–V pairs at 3.68 Å", "energy_meV_per_magnetic_atom": -1.4}, {"order": "parallel spins", "energy_meV_per_magnetic_atom": 0}, {"order": "the ground state's order (spins opposed in 7/12 of the Co–V pairs at 3.19 Å and 1/3 of the V–V pairs at 3.68 Å)", "energy_meV_per_magnetic_atom": 3.1}, {"order": "spins opposed in half of the Co–V pairs at 3.19 Å and all of the V–V pairs at 3.68 Å", "energy_meV_per_magnetic_atom": 15.4}]}, "structure": {"cell": {"a": 6.353, "b": 6.369, "c": 6.372, "alpha": 109.49, "beta": 109.49, "gamma": 109.25}, "sites": [["Ca", "1a", 0, 0, 0], ["Co", "1a", 0.4522, 0.5022, 0.9561], ["Co", "1a", 0.4961, 0.9592, 0.4531], ["Co", "1a", 0.9979, 0.4905, 0.4939], ["V", "1a", 0.4949, 0.0033, 0.9861], ["V", "1a", 0.5013, 0.4999, 0.491], ["V", "1a", 0.9801, 0.4861, 0.9834], ["V", "1a", 0.9968, 0.9899, 0.4912], ["O", "1a", 0.1049, 0.8163, 0.3046], ["O", "1a", 0.1885, 0.6851, 0.8757], ["O", "1a", 0.2047, 0.3054, 0.4995], ["O", "1a", 0.295, 0.4993, 0.1893], ["O", "1a", 0.297, 0.1155, 0.8239], ["O", "1a", 0.4763, 0.1795, 0.2919], ["O", "1a", 0.5165, 0.8148, 0.6978], ["O", "1a", 0.6909, 0.8859, 0.1879], ["O", "1a", 0.7114, 0.5189, 0.8253], ["O", "1a", 0.8069, 0.6908, 0.5175], ["O", "1a", 0.8219, 0.2909, 0.1147], ["O", "1a", 0.8874, 0.1764, 0.6919]], "relaxed_in": "r²SCAN+U (U = 2.3 eV on Co and 1 eV on V)", "starting_structure": "a measured one from the Crystallography Open Database"}, "ground_state": {"method": "r²SCAN+U", "program": "dft", "energy_above_hull_meV_per_atom": 57}, "notes_on_the_results": {"notes": ["By their coarse meshes of k-points, the list's energies can be several meV off.", "The crystal's relaxation began in space group Im-3 with 20 atoms in the primitive cell, and didn't keep that symmetry.", "The magnetic order is undecided, since the lowest states are too close to rank with confidence. One of them has a net moment of 7.0 μB per formula unit, and the values are for another. Spins are opposed in all of the Co1–V3 pairs at 3.03 Å and in none of the Co2–V4 pairs at 3.04 Å. The pairs that O bridges at over 140° are V–O–V at 3.60 Å (141°) and 3.66 Å (140 to 143°), all opposed; V–O–V at 3.62 Å (142 to 144°), half opposed; and V–O–V at 3.70 to 3.79 Å (146 to 148°), all parallel.", "This is the lowest state found from 81 collinear starts. The list's distances and energies, per Co or V atom, are from rougher runs with fewer k-points, on the structure to which parallel spins first relaxed. With the two compared states relaxed and with the full k-points, this state lies 2.4 meV per Co or V atom below parallel spins. The order that is lowest in the list ends 0.8 meV per Co or V atom above this one. The gap depends on the order: in r²SCAN+U and on the same k-points, another state, with a net moment of 7.0 μB per formula unit, has a gap that is 0.25 eV narrower. The list leaves out further states, from +0.9 up.", "Parallel spins gain 4.0 meV per Co or V atom by a distortion that changes the crystal's symmetry, to which an opposed order led, and the comparison allows for that.", "The electrons with a U may settle in several states, and this is the lowest that a search found in this cell. The orbitals with a U have less symmetry than the starting structure, and the atoms were free to follow. A run that starts from free atoms' orbitals, with high parallel spins, ends instead in a metal. Before DFT's relaxation, which may have begun from a structure that a learned potential had relaxed, that lies 25 meV per atom above the lowest state that a search of the orbitals finds."]}}